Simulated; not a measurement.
{"formula": "W3Mo5", "space_group": "Im-3m", "property": "optical response and colour of a metal", "method": {"name": "r²SCAN", "program": "dft", "known_error": "In our tests on 21 metals, its reflectance near 633 nm missed the measured one by 4 percentage points in the median, but by 19 to 28 in copper, TiN and AuAl₂, and in an earlier test by 38 in VN."}, "notes": ["The spectrum is that of independent particles, without local fields or spin–orbit coupling. The free electrons' damping isn't calculated, but taken as 0.1 eV. The transitions between bands are smeared by 0.1 eV, and their lifetimes, which would smooth peaks and dips, are left out.", "A reflectance is a flat surface's at normal incidence, and the colour is that of its mirror reflection in daylight. They and ε are means over polarisations. The film is free-standing and has that mean ε, and the sunlight is AM1.5G. The sphere is far smaller than the wavelength, and a value for a range is a mean over photon energy.", "The lowest plasmon is taken as the first energy at which ε₁ rises through zero with an ε₂ under 2, or under 5 if that zero is sharp. The strongest peak of energy loss can lie far higher. Over 8 eV ε₁ often grazes zero, so the plasmon can be many eV wide, and another zero could have counted. Its energy hasn't been tested against measurement."], "values": {"unscreened_plasma_energy_of_free_electrons_eV": 7.43, "lowest_plasmon_eV": 15.6, "interband_onset_eV": null, "reflectance_percent": {"450 nm": 58, "550 nm": 57, "633 nm": 56, "650 nm": 57}, "permittivity_at_633_nm": {"ε1": 3.5, "ε2": 26}, "interband_ε2": {"0.5 eV": 56, "0.75 eV": 33, "1 eV": 26, "1.25 eV": 21, "1.5 eV": 22, "2 eV": 25, "3 eV": 24, "5 eV": 26}, "colour_CIELAB": {"L*": 80, "a*": 0, "b*": -1, "C*": 1}, "sunlight_absorbed_by_an_opaque_piece_percent": 35, "daylight_through_a_10_nm_film_percent": 16, "absorption_of_a_small_sphere_in_water_um2_per_um3": {"400 to 700 nm": 9.3, "700 to 1350 nm": 4.8}, "mean_interband_ε2_from_800_to_2500_nm": 28}, "structure": {"cell": {"a": 6.315}, "sites": [["W", "6b", 0, 0.5, 0.5], ["Mo", "2a", 0, 0, 0], ["Mo", "8c", 0.25, 0.25, 0.25]], "relaxed_in": "r²SCAN", "starting_structure": "a calculated one from the Alexandria database"}, "ground_state": {"method": "r²SCAN", "program": "dft", "energy_above_hull_meV_per_atom": 6, "magnetic_order": "none"}, "notes_on_the_results": {"notes": ["The mean ε₁ first rises through zero at 1.57 eV, but with an ε₂ of 25 that is too damped to count as a plasmon. The lowest zero that is sharp, or has little loss, is the plasmon at 15.60 eV.", "Up to 8 eV, the mean ε₂ of the transitions between bands has local peaks of 28 at 2.7 eV and 28 at 4.8 eV. It is already over 1 at 0.3 eV, the lowest energy that is looked at, so no onset is given. A clear window, in which it stays under 1 just above the plasmon, is looked for only where the plasmon lies under 5 eV.", "The absorption of a small sphere of it in water has no strong, clear peak between 0.5 and 5 eV, but rises to 20 μm² per μm³ by 5 eV. The sphere's plasmon needs ε₁ near −3.5 and a small ε₂."]}, "run_times": {"this_property": ["r²SCAN single point with independent-particle optics (8 atoms, 8×8×8 k-mesh, 141 bands, k·p interpolation between the k-points): 2.1 min on 4 vCPUs (Intel Xeon)."]}}